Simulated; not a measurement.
{"formula": "SrBi2InO6", "space_group": "R3", "property": "plasma frequency and Fermi velocity", "method": {"name": "r²SCAN", "program": "The DFT code and BoltzTraP2 26.3.1", "known_error": "In our tests on 28 metals, its plasma frequencies missed the measured ones by 13% in the median and were mostly too high, most of all in the magnets Fe and FeSn, at 1.7 and 2.6 times the measured."}, "notes": ["BoltzTraP2 interpolated the bands from 604 irreducible k-points. The sums over the Fermi surface are at 300 K, without spin–orbit coupling. The plasma frequency is Drude's, unscreened. All electrons are taken to have one mean free path λ, which isn't calculated. Correlations that make electrons heavier are left out.", "These are the figures of the magnetic order that is given, and can change much with that order.", "The remaining notes are on the crystal's structure and ground state.", "Without a U, r²SCAN can turn an insulating oxide or halide with moments into a metal.", "r²SCAN can give a metal moments that are too large, or that the real one lacks, and can choose the wrong order."], "caution": "Some of these results are doubtful; see the notes after them.", "structure": {"cell": {"a": 5.886, "c": 15.509}, "sites": [["Sr", "3a", 0, 0, 0], ["Bi", "3a", 0, 0, 0.2192], ["Bi", "3a", 0, 0, 0.7275], ["In", "3a", 0, 0, 0.5161], ["O", "9b", 0.0238, 0.3128, 0.1243], ["O", "9b", 0.0791, 0.7069, 0.2838]], "relaxed_in": "r²SCAN", "starting_structure": "a calculated one from the Alexandria database"}, "values": {"plasma_frequency_eV": 0.91, "rms_fermi_velocity_1e5_m_per_s": 1.88, "resistivity_times_mean_free_path_1e-16_ohm_m2": 119, "lowest_plasma_frequency_eV": 0.82, "highest_plasma_frequency_eV": 1.06, "resistivity_times_mean_free_path_along_best_axis_1e-16_ohm_m2": 96.4, "resistivity_times_mean_free_path_along_worst_axis_1e-16_ohm_m2": 135, "spin_polarisation_of_current_percent": -22}, "ground_state": {"method": "r²SCAN", "program": "dft", "energy_above_hull_meV_per_atom": 106, "magnetic_order": "ferromagnetic", "kind_of_order_is_decided_in_this_method": false}, "notes_on_the_results": {"notes": ["The plasma frequency is 0.82 eV in the ab plane and 1.06 along c, with a root mean square of 0.91.", "The resistivity times λ is 135 × 10⁻¹⁶ Ω m² in the ab plane and 96.4 along c, with a harmonic mean of 119.", "The mean plasma frequency is 0.57 eV for the majority spin and 0.71 eV for the minority spin, which add in squares. In these sums the two spins have 0.06 and 0.08 states per eV and atom, with root-mean-square velocities of 1.86 and 1.89 × 10⁵ m/s. With one relaxation time, the current's spin polarisation is 22%, in favour of the minority spin.", "In this method it has few carriers, whose number rests on a slight overlap of the bands, so these figures are only rough.", "The remaining notes are on the crystal's structure and ground state.", "The magnetic order is undecided, since no order with opposed spins was tried.", "By the formula's charges, its Bi has a partly filled s shell, so in the real crystal those ions may split into two valences, and have no moments. In our tests the lowest forms of BaBiO₃, SrBiO₃ and BiO₂ had two Bi sites and no moments."]}, "run_times": {"this_property": ["r²SCAN single point with band energies, 5 runs (10 atoms, 9×9×9 k-mesh, spin-polarised): from 22 s (bands at 78 k-points) to 58 s (bands at 226 k-points) on 16 vCPUs (AMD EPYC), summing to 3.4 min.", "BoltzTraP2, band interpolation and Boltzmann transport, 3 runs (10 atoms, 2 bands): from 2 s (78 irreducible k-points) to 3 s (604 irreducible k-points) on 4 vCPUs (AMD EPYC), summing to 7 s.", "Together these used 55 vCPU-minutes."]}}